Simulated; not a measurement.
{"property": "binding of a point defect to a dislocation", "host": "SiC", "host_structure": "zinc-blende", "dislocation": "Lomer edge dislocation", "burgers_vector": "1/2⟨110⟩, 3.08 Å long", "line": "⟨110⟩", "glide_plane": "{001}", "core": "Si core", "form": "5/7 ring (rings as seen along the line)", "defect": "C vacancy", "series": ["Substitutes for C, and its vacancy, at the Lomer edge dislocation (Si core) in 3C-SiC, by defect", "C vacancy at the dislocations of 3C-SiC, by dislocation"], "definition": "The defect's energy in the perfect crystal less that at its best place found at the core, each over the same cell without it, so that a positive value means attraction. The defect is defined by the atoms added and removed, and may take any shape. The main value has the Fermi level at the middle of each method's own gap, and on each side the charge that HSE06 makes stable there, among those found. The cores' own bands keep their filling.", "cell": "A periodic cell of 560 atoms, 12.3 Å long along the line, has two straight dislocations of opposite sign. Each lies 15 Å from the nearest other, and the cell was strained to cancel its mean stress, except along the line. The two cores are chemically unlike. One dislocation takes the defect.", "method": "Plane-wave PAW DFT in our DFT code, at 0 K, with no vibrations or spin–orbit coupling. Every run has a cutoff of 330 eV (the middle of its fade, and below the program's default for many elements) and Gaussian smearing of 0.01 eV. r²SCAN relaxed the structures, at its own lattice. The values in HSE06 and a dielectric-dependent r²SCAN hybrid (15.3% exact exchange, which is 1/ε∞ in r²SCAN) are single points on those. Each supercell's energy follows our DFT code's search for lower electronic states, magnetic ones included. The reference is a perfect supercell of 576 atoms with the same length along the line. Forces are under 0.02 eV/Å, at the k-point (¼, ¼, ¼). Charged cells have Kumagai and Oba's correction, with r²SCAN's static permittivity (a mean of 9.8), and the two cells are aligned by the potential at the atoms farthest from the cores. A charge counts only where our own test finds its carriers bound to the defect, and not spread through the cell or along a core. A carrier that only a hybrid's own relaxation would trap is missed.", "search": "At the core the learned potential PET-MAD made 54 relaxations, from unlike sites and from random leaps. At each charge of the main search another learned potential relaxed 32 starts. In 108 more in all, a neighbour had filled the vacancy. DFT relaxed 16 structures: the lowest of those and some sites picked for their strain or bonding, and at other charges its own lowest and some with a bond opened. The perfect crystal was searched likewise, with 6 in DFT.", "known_errors": "This kind of calculation missed its small check against measurements. In Si, r²SCAN binds neutral O 44% and neutral B 90% more strongly than measured, and neutral Au 53% more weakly, though measurements average over sites. A weaker check of sites, mostly against images of nitride alloys, passed with 9 of 10: in eight cases in GaN, AlN and diamond (four from one experiment) r²SCAN puts the solute on the observed side of the core, as its size alone would, and in GaN it picks the dislocation that gathers more Al, but not the one that gathers more Mg. Binding energies in other hosts, and the charge levels, are unchecked. In 15 repeats, a cell with 1.8 times the atoms changed r²SCAN's binding by 0.025 eV (3%) on average, and by up to 0.08 eV (20%) for a charged dopant in GaAs. In 5, a longer line changed it by 0.016 eV (1%) on average. In 29 random cases, two searches from different seeds, one twice as wide and neither with exchanges of atoms, gave main values within 0.05 eV in 25. For a vacancy and an interstitial in SiC they differed by 0.6 and 0.7 eV (19 and 66%). In 6 cases the energy at some charge differed by over 0.1 eV, so the other charges and the levels are less sure. On 67 bindings in 14 semiconductors, r²SCAN in VASP differed by 0.024 eV (2%) on average, and at most by 0.18 eV (43%), for Cu in InP. That leaves out five in which VASP ended in another spin state, and those in which it gave no value. In 58 tests of r²SCAN, PBEsol and RPBE on small cells, these settings gave forces within 0.5% of those at 600 eV with the default cores.", "doubts": ["Some of these results are doubtful; see the notes after them."], "charge": {"at_the_core": 2, "in_the_perfect_crystal": 2}, "binding_energy_eV": {"r²SCAN": 1.51, "HSE06": 1.54, "dielectric-dependent r²SCAN hybrid": 1.66}, "by_charge": {"+2": {"r²SCAN at the core": "2 Si at 1.99 Å from the defect's middle, 0.0 μB", "r²SCAN in the perfect crystal": "4 Si at 2.01–2.02 Å from the defect's middle, 0.0 μB", "binding_eV": {"r²SCAN": 1.51, "HSE06": 1.54}}, "+1": {"r²SCAN at the core": "3 Si at 1.53–2.05 Å from the defect's middle, 1.0 μB", "r²SCAN in the perfect crystal": "4 Si at 1.93–1.94 Å from the defect's middle, 1.0 μB", "binding_eV": {"r²SCAN": 1.86, "HSE06": 1.83}}, "0": {"r²SCAN at the core": "3 Si at 1.55–1.93 Å from the defect's middle, 0.0 μB", "r²SCAN in the perfect crystal": "4 Si at 1.84–1.86 Å from the defect's middle, 0.0 μB", "binding_eV": {"r²SCAN": 2.31, "HSE06": 2.27}}, "−1": {"r²SCAN at the core": "2 Si at 1.83 Å from the defect's middle, 1.0 μB, but not stable while the clean core is neutral, so the core itself may hold these carriers", "r²SCAN in the perfect crystal": "leaves electrons in a band"}, "−2": {"r²SCAN at the core": "2 Si at 1.77–1.78 Å from the defect's middle, 0.0 μB, but not stable while the clean core is neutral, so the core itself may hold these carriers", "r²SCAN in the perfect crystal": "4 Si at 1.28–1.88 Å from the defect's middle, 0.0 μB, and metastable, as freeing carriers to a band gains 1.27 eV"}}, "charge_levels": {"about": "Transitions between the charges that count, in eV above the perfect crystal's valence edge, so with no shallow, hydrogen-like ones. HSE06 has only the charges that r²SCAN makes stable in or near its gap, at the core or in the crystal. The core's are given only within the window in which the clean core stays neutral, as judged by the clean array's bands and by opening a bond to trap two carriers.", "r²SCAN": {"crystal's_gap": 1.72, "in_the_perfect_crystal": {"+2/+1": 1.31, "+1/0": 1.53}, "window": [0.34, 1.66], "at_the_core": {"+2/+1": 0.95, "+1/0": 1.07}, "binding_eV_with_the_Fermi_level_at_the_window's_ends": [1.51, 2.31]}, "HSE06": {"crystal's_gap": 2.23, "in_the_perfect_crystal": {"+2/+1": 1.75, "+1/0": 1.82}, "window": [0.34, 2.18], "at_the_core": {"+2/0": 1.43}, "binding_eV_with_the_Fermi_level_at_the_window's_ends": [1.54, 2.27]}}, "by_place": {"about": "r²SCAN's binding at each unlike place that it relaxed, with the charge 0 there and in the perfect crystal. ", "columns": ["x from the core's middle (Å)", "y", "the clean site's volume (% over the crystal's)", "nearest atoms", "binding (eV)"], "rows": [[-2.3, -0.8, 4.3, "3 Si at 1.55–1.93 Å from the defect's middle"], [0.0, 1.2, 32.7, "2 Si at 1.89 Å from the defect's middle, with 2 μB, for 0 in the crystal", 2.15], [-1.4, -3.2, -8.1, "4 Si at 1.57–1.98 Å from the defect's middle, with 2 μB, for 0 in the crystal", 1.72], [-7.6, -7.2, 0.0, "4 Si at 1.78–1.88 Å from the defect's middle", 0.34, "between the dislocations"]]}, "structures_in_r²SCAN": {"about": "Of the main states. Atoms are given in Å from the middle of the defect, with z along the line, and at the core y normal to {001}. The crystal's nearest neighbours are 1.89 Å apart.", "clean_core": {"period_ang": 3.08, "in_6.16_ang_of_line": {"rings_of_3_4_5_or_7_atoms": {"5": 4, "7": 4}, "atoms_without_their_four_usual_neighbours": {"Si bonded to 3 C and 1 Si": 4}}, "shortest_and_longest_bonds_ang": {"Si–C": [1.8, 2.18], "Si–Si": [2.3, 2.3]}, "least_and_greatest_bond_angle_deg": [97, 129]}, "at_the_core": {"ang_from_the_core's_middle": 1.2, "side": "away from the extra half-plane (stretched)", "clean_site's_Voronoi_volume_percent_over_the_crystal's": 32.7, "clean_site's_neighbours": {"Si": 4}, "electron's_potential_energy_at_the_clean_site_over_the_far_atoms'_eV": -0.85, "nearest_atoms": "2 Si at 1.99 Å from the defect's middle", "ang_off_its_site": 0.0, "host_atoms_that_moved_over_0.3_bonds": 0, "moment_added_to_the_cell_muB": 0.0, "charge_correction_eV": 0.36, "atoms": ["Si 0.00 1.30 -1.51", "Si 0.00 1.30 1.51", "Si -2.43 -1.16 0.00", "Si 2.43 -1.16 0.00", "C 0.00 0.00 -3.00", "C 0.00 0.00 3.00", "C 1.61 2.41 -1.53", "C 1.61 2.41 1.53", "C -1.61 2.41 -1.53", "C -1.61 2.41 1.53"]}, "in_the_perfect_crystal": {"nearest_atoms": "4 Si at 2.01–2.02 Å from the defect's middle", "ang_off_its_site": 0.0, "host_atoms_that_moved_over_0.3_bonds": 0, "moment_added_to_the_cell_muB": 0.0, "charge_correction_eV": 0.38, "atoms": ["Si -0.95 0.67 -1.64", "Si -0.95 0.67 1.64", "Si 0.00 -2.02 0.00", "Si 1.90 0.67 0.00", "C 2.65 -0.01 -1.54", "C 0.89 -2.50 1.54", "C 0.89 -2.50 -1.54", "C 2.65 -0.01 1.54", "C -0.88 2.51 -1.53", "C -2.66 -0.01 -1.53", "C -0.88 2.51 1.53", "C -2.66 -0.01 1.53", "C 1.76 2.51 0.00", "C -1.78 -2.50 0.00", "C 0.01 -0.01 -3.07", "C 0.01 -0.01 3.07"]}}, "notes_on_the_results": {"doubts": ["So whatever happens over about 5 Å from a core may owe more to the cell than to a lone dislocation."]}, "run_times": ["r²SCAN relaxation of the host alone in the dipole's cell, with a search for lower electronic states, in our DFT code (560 atoms): 261 s on 16 vCPUs (AMD EPYC).", "a search of a defect's sites and shapes, with the learned potential PET-MAD, 2 runs (560 to 576 atoms): 171 to 270 s each on 16 vCPUs (Intel Xeon).", "r²SCAN relaxation of the defect in the dipole's cell, with a search for lower electronic states, in our DFT code, 12 runs (559 atoms): 295 to 3,447 s each on 16 vCPUs (AMD EPYC, Intel Xeon).", "relaxations with a learned potential, and not DFT, 18 runs (559 to 575 atoms): 3 to 12 s each on one shared H100.", "r²SCAN relaxation of the defect in the dipole's cell, with a search for lower electronic states, in our DFT code, 4 runs (559 atoms): 21 to 33 s each on one H100.", "HSE06 single point of the defect in the dipole's cell, with a search for lower electronic states, in our DFT code, 4 runs (559 atoms): 30 to 41 s each on one H100.", "HSE06 single point of the host alone in the dipole's cell, with a search for lower electronic states, in our DFT code (560 atoms): 32 s on one H100.", "r²SCAN relaxation of carriers that the clean core traps, in the dipole's cell, with a search for lower electronic states, in our DFT code, 2 runs (560 atoms): 277 to 365 s each on 16 vCPUs (AMD EPYC).", "dielectric-dependent r²SCAN hybrid single point of the defect in the dipole's cell, with a search for lower electronic states, in our DFT code (559 atoms): 40 s on one H100.", "dielectric-dependent r²SCAN hybrid single point of the host alone in the dipole's cell, with a search for lower electronic states, in our DFT code (560 atoms): 39 s on one H200.", "r²SCAN relaxation of the host alone in the perfect supercell, with a search for lower electronic states, in our DFT code (576 atoms): 245 s on 16 vCPUs (AMD EPYC).", "r²SCAN relaxation of the defect in the perfect supercell, with a search for lower electronic states, in our DFT code, 3 runs (575 atoms): 363 to 1,487 s each on 16 vCPUs (AMD EPYC).", "r²SCAN relaxation of the defect in the perfect supercell, with a search for lower electronic states, in our DFT code, 3 runs (575 atoms): 25 to 50 s each on one H100.", "HSE06 single point of the defect in the perfect supercell, with a search for lower electronic states, in our DFT code, 3 runs (575 atoms): 28 to 29 s each on one H100.", "HSE06 single point of the host alone in the perfect supercell, with a search for lower electronic states, in our DFT code (576 atoms): 29 s on one H200.", "dielectric-dependent r²SCAN hybrid single point of the defect in the perfect supercell, with a search for lower electronic states, in our DFT code (575 atoms): 38 s on one H100.", "dielectric-dependent r²SCAN hybrid single point of the host alone in the perfect supercell, with a search for lower electronic states, in our DFT code (576 atoms): 36 s on one H200."]}